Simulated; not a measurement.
{"formula": "Sr2Ni2In", "space_group": "C2/c", "property": "plasma frequency and Fermi velocity", "method": {"name": "r²SCAN", "program": "The DFT code and BoltzTraP2 26.3.1", "known_error": "In our tests on 28 metals, its plasma frequencies missed the measured ones by 13% in the median and were mostly too high, most of all in the magnets Fe and FeSn, at 1.7 and 2.6 times the measured."}, "notes": ["BoltzTraP2 interpolated the bands from 14573 irreducible k-points. The sums over the Fermi surface are at 300 K, without spin–orbit coupling. The plasma frequency is Drude's, unscreened. All electrons are taken to have one mean free path λ, which isn't calculated. Correlations that make electrons heavier are left out."], "values": {"plasma_frequency_eV": 2.22, "rms_fermi_velocity_1e5_m_per_s": 2.8, "resistivity_times_mean_free_path_1e-16_ohm_m2": 31.9, "lowest_plasma_frequency_eV": 1.88, "highest_plasma_frequency_eV": 2.65, "resistivity_times_mean_free_path_along_best_axis_1e-16_ohm_m2": 24.0, "resistivity_times_mean_free_path_along_worst_axis_1e-16_ohm_m2": 40.2}, "structure": {"cell": {"a": 10.035, "b": 6.022, "c": 8.013, "beta": 102.5}, "sites": [["Sr", "8f", 0.1473, 0.1368, 0.1452], ["Ni", "8f", 0.146, 0.351, 0.5035], ["In", "4e", 0, 0.6145, 0.25]], "relaxed_in": "r²SCAN", "starting_structure": "a calculated one, made by putting other elements into a structure from the Materials Project or the Crystallography Open Database and relaxing it with the learned potential PET-OMat"}, "ground_state": {"method": "r²SCAN", "program": "dft", "energy_above_hull_meV_per_atom": 93, "magnetic_order": "none"}, "notes_on_the_results": {"notes": ["The plasma frequency is 2.65 eV at 21° from [10−1], 2.05 at 8° from [101] and 1.88 along b, with a root mean square of 2.22. On their own k-mesh, these sums have 0.57 states per eV and atom at the Fermi level.", "The resistivity times λ is 24.0 × 10⁻¹⁶ Ω m² at 3° from [10−1], 36.4 at 10° from [101] and 40.2 along b, with a harmonic mean of 31.9."]}, "run_times": {"this_property": ["r²SCAN single point with band energies, 25 runs (10 atoms, 192 k-points): from 12 s (bands at 88 k-points) to 61 s (bands at 1,325 k-points) on 16 vCPUs (AMD EPYC), summing to 16 min.", "BoltzTraP2, band interpolation and Boltzmann transport, 4 runs (10 atoms, 6 bands): from 3 s (88 irreducible k-points) to 16 s (1,783 irreducible k-points) on 4 vCPUs, summing to 27 s.", "BoltzTraP2, band interpolation and Boltzmann transport, 2 runs (10 atoms, 6 bands): 87 s (4,942 irreducible k-points) and 13 min (14,573 irreducible k-points) on 32 vCPUs.", "Together these used 12 vCPU-hours."]}}